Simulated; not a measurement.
{"formula": "AgTi2(PO4)3", "space_group": "R-3c", "property": "Bader charges", "method": {"name": "r²SCAN, with Bader's analysis of the density", "program": "our DFT code", "known_error": "In our tests on over 100 crystals, our DFT code's and VASP's mean charges of an element differed by 0.01 e in the median, and by about 0.3 e at most, in perchlorates, where our DFT code's match a calculation with all the electrons."}, "notes": ["A Bader charge is not an oxidation state: in a salt it's usually smaller, and in an alloy it also counts how the atoms share the space.", "Our own script averages the atoms' charges, and gives any maximum of the density on a bond between two like atoms of a non-metal or metalloid to those atoms.", "The remaining notes are on the crystal's structure and ground state.", "r²SCAN puts Cu's and Ag's filled d levels too high, so such a compound's gap is typically 0.8 to 1.5 eV too narrow, and can close."], "structure": {"cell": {"a": 8.536, "c": 22.074}, "sites": [["Ag", "6b", 0, 0, 0], ["Ti", "12c", 0, 0, 0.1455], ["P", "18e", 0.2859, 0, 0.25], ["O", "36f", 0.0269, 0.1981, 0.1935], ["O", "36f", 0.0285, 0.1935, 0.9098]], "relaxed_in": "r²SCAN", "starting_structure": "a calculated one from the Materials Cloud three-dimensional crystals database, as copied in the data set Massive Atomic Diversity"}, "values": {"mean_charges_e": {"Ag": 0.78, "Ti": 2.48, "P": 3.91, "O": -1.46}, "mean_basin_volumes_Å3": {"Ag": 21.4, "Ti": 6.7, "P": 2.8, "O": 15.4}}, "ground_state": {"method": "r²SCAN", "program": "our DFT code", "energy_above_hull_meV_per_atom": 0, "magnetic_order": "none"}, "run_times": {"this_property": ["Our DFT code, r²SCAN single point with Bader charges (36 atoms, 108 k-points): 20 s on 16 vCPUs (AMD EPYC)."]}}